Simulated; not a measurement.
{"material": "amorphous SiO₂/largely crystalline HfO₂ with an oxide layer of 75% Y and 25% Sr", "family": "dipole layers between amorphous silica and largely crystalline hafnia", "design": {"dopant": "Sr", "codopant": "Y", "share": 75}, "added_cations_1e14_per_cm2": {"Sr": 1.81, "Y": 5.44}, "method": "Learned potentials made this structure. NEP89 quenched the two films, and PET-MAD relaxed them, and then, with every mass set to 25 u, melted the middle of the stack at 5000 K, held it at 3200 K for 4.5 ps, cooled it to 1400 K in 9 ps and then to 100 K, and relaxed it. r²SCAN at 500 eV (PAW, Γ point, dipole correction) then relaxed it for up to 12 steps, towards 0.12 eV/Å. Atoms tagged 0 stayed where the potentials put them, and those tagged 2 moved as one body. The undoped stacks' and crystalline oxides' values were calculated beforehand in the DFT code, with the same PAW files. A threshold shift is the vacuum step of a blank, which is the same stack with a layer of HfO₂, less this stack's.", "check_against_measurements": "This method missed its check: for six elements, differences between mean shifts were 0.32 V off, where 0.25 was allowed and predicting no change gives 0.44. That supports a large change's direction, and not its size. The other quantities are unchecked. Measured with Sr alone, in other stacks: the most negative of five caps of unknown dose (Kirsch et al., Applied Physics Letters, 2008), whose shifts were 0.25 to 0.6 V in size (Sivasubramani et al., VLSI Symposium 2007). Measured with Y alone, in other stacks: −0.14 V for 0.1 nm of its oxide, and −0.22 V for 0.7 nm (Zheng et al., IEEE Transactions on Electron Devices, 2022).", "limits": "There is no silicon channel, gate metal or fixed charge, and the layer was put at the interface by hand. The potentials have no explicit long-range electrostatics. PET-MAD's energies favour large dipoles more than r²SCAN's do, so it probably exaggerates differences between layers. The slab's free faces can set its gap. The melt's height is fixed by an assumed volume for each oxide, which the added thickness mostly repeats.", "note": "This is one small glass. Its step scatters from glass to glass by 0.6 to 1.2 V, depending on the layer, so only the mean of many is a prediction. A state's shares are as the DFT code divides it among the atoms, and another division would give other shares.", "zero_of_the_shifts": "The blank only adds HfO₂ to HfO₂, which should shift nothing, yet its vacuum step lies 0.26 ± 0.05 V from that of the stack with no layer, for an unknown cause. So the zero of these shifts is unsure by about that much, and those from the blank were mostly more negative than the measured ones.", "threshold_shift_of_all_cells_V": {"mean": -0.587, "standard_error": 0.08, "cells": 128, "mean_from_the_stack_with_no_layer": -0.322}, "r2SCAN": {"vacuum_step_hafnia_less_silica_eV": -1.552, "slab_gap_eV": 4.113, "highest_filled_state_shares": {"O": 0.94, "Si": 0.04, "Hf": 0.0, "Y": 0.0, "Sr": 0.02}, "lowest_empty_state_shares": {"O": 0.39, "Si": 0.0, "Hf": 0.61, "Y": 0.0, "Sr": 0.0}, "threshold_shift_V": 0.602, "largest_force_left_eV_per_angstrom": 0.115, "dopants": {"Sr": {"effective_coordination_number": 4.3, "oxygen_bond_angstrom": 2.492, "share_of_its_oxygens_on_Si": 0.58, "share_of_its_oxygens_on_Hf": 0.33}, "Y": {"effective_coordination_number": 5.14, "oxygen_bond_angstrom": 2.275, "share_of_its_oxygens_on_Si": 0.38, "share_of_its_oxygens_on_Hf": 0.58}}, "Si_O_Si_bridges": 43, "oxygens_on_one_Si": 10, "O_O_bonds": 0}, "structure_from_the_learned_potentials": {"cell_angstrom": [10.5, 10.5, 29.0], "elements": "O O O O Si O O Si O O O Si O O Si O O Si O O O O O O O O O O Si O Si O Si O O Si O Si O O O O Si O Si O O Si O O Si Si Si O O Si O O O O O Si Si O Si Si O Si Si Si O O O O O O O O O O Hf Hf Hf Hf Hf O Hf O O Hf Hf O O O O O O O O Hf O O O Hf Hf O Hf O O Hf Hf O Hf O O Hf O O O O O O Hf O O Hf Hf Hf O O Hf Hf Hf O Hf O O O O O O O O O O O Y O Sr O Y Y O O Y Sr O O O Y O O Y", "tags": "0100001010110000100011001011011001110111011010101010100011111110001101102121212122212111221212222211221212211112222121111221121121112222111112211111111111111111111", "positions_angstrom": [[1.927, 1.31, 7.593], [7.835, 5.266, 12.483], [3.949, 4.829, 5.822], [0.362, 1.265, 5.472], [1.901, 1.433, 5.96], [4.692, 8.739, 5.338], [3.904, 5.207, 14.366], [2.369, 4.428, 5.952], [9.122, 3.859, 16.482], [0.579, 6.617, 7.396], [1.602, 7.765, 13.903], [2.683, 4.526, 15.175], [9.398, 4.539, 7.173], [5.057, 4.369, 8.023], [8.849, 8.543, 6.018], [2.846, 0.21, 5.446], [1.265, 9.167, 11.79], [0.757, 1.27, 8.709], [10.086, 7.746, 5.296], [2.122, 8.178, 5.817], [9.477, 10.499, 11.302], [9.109, 3.22, 10.663], [7.41, 8.107, 5.385], [7.438, 3.297, 8.398], [5.337, 2.589, 10.03], [5.612, 6.641, 6.631], [4.731, 8.095, 9.623], [3.751, 5.85, 10.672], [5.364, 5.053, 6.592], [0.905, 3.969, 11.778], [3.311, 1.006, 12.955], [6.166, 9.104, 7.456], [8.04, 3.655, 6.921], [1.892, 1.776, 12.656], [0.145, 5.071, 9.504], [8.658, 8.062, 9.257], [9.86, 1.13, 7.905], [0.219, 9.615, 10.684], [4.121, 0.867, 11.529], [0.914, 2.587, 9.597], [2.357, 2.89, 5.398], [7.68, 9.175, 10.011], [7.203, 5.974, 11.143], [6.804, 4.389, 6.111], [0.835, 2.956, 13.079], [1.598, 4.3, 7.407], [6.442, 7.006, 15.299], [5.981, 8.136, 6.148], [6.871, 0.839, 11.336], [1.528, 5.65, 5.197], [5.394, 1.05, 10.557], [9.491, 1.085, 6.318], [6.076, 3.765, 9.15], [8.904, 10.156, 5.866], [3.611, 9.394, 7.644], [0.962, 7.053, 5.878], [1.572, 3.864, 14.197], [10.12, 8.326, 9.909], [8.104, 6.654, 9.917], [1.037, 0.002, 9.632], [6.479, 4.692, 10.409], [7.921, 9.98, 11.435], [4.484, 7.203, 10.974], [8.875, 8.168, 7.592], [4.966, 9.235, 8.535], [0.256, 5.11, 7.911], [6.011, 6.982, 11.584], [0.072, 3.715, 10.387], [3.306, 9.262, 6.044], [2.376, 8.698, 12.854], [5.278, 0.124, 9.287], [8.444, 2.309, 6.098], [2.583, 6.644, 23.741], [9.928, 2.607, 19.249], [2.578, 1.395, 23.744], [0.662, 7.883, 17.762], [6.08, 9.084, 23.799], [7.72, 8.513, 17.898], [4.328, 1.434, 21.789], [2.639, 8.486, 16.18], [9.581, 5.273, 22.269], [4.331, 2.688, 23.374], [0.832, 7.936, 23.371], [0.75, 7.466, 15.691], [7.829, 7.937, 23.371], [2.589, 8.033, 19.481], [0.801, 6.753, 19.609], [2.613, 5.598, 20.138], [7.83, 1.437, 21.789], [0.831, 2.686, 23.372], [0.884, 1.264, 19.693], [2.581, 9.085, 23.803], [6.284, 0.284, 16.243], [0.832, 4.158, 21.983], [0.827, 1.436, 21.787], [2.581, 3.836, 23.801], [9.579, 6.641, 23.741], [7.828, 6.687, 21.786], [7.815, 5.791, 18.105], [2.654, 9.327, 17.935], [6.079, 6.644, 23.741], [9.581, 3.832, 23.795], [0.674, 5.208, 18.301], [2.583, 0.023, 22.274], [9.625, 9.36, 18.061], [6.08, 1.395, 23.744], [6.08, 5.273, 22.27], [7.526, 3.301, 18.993], [9.597, 8.06, 19.7], [7.783, 7.125, 19.664], [4.122, 1.509, 19.634], [7.83, 9.41, 21.983], [6.081, 0.024, 22.274], [9.581, 9.081, 23.795], [6.081, 3.835, 23.798], [8.089, 1.528, 19.648], [4.328, 6.685, 21.784], [4.075, 0.377, 17.99], [6.091, 8.237, 19.926], [2.604, 0.161, 20.195], [4.67, 8.401, 17.809], [4.33, 4.158, 21.984], [4.33, 7.935, 23.371], [4.41, 5.854, 17.995], [6.081, 4.247, 16.396], [7.831, 2.688, 23.372], [6.131, 9.841, 17.987], [6.091, 4.567, 18.334], [4.331, 9.408, 21.985], [2.343, 2.585, 19.417], [9.342, 4.36, 18.372], [4.422, 7.098, 19.663], [9.582, 0.023, 22.272], [0.834, 9.409, 21.985], [2.581, 5.273, 22.271], [7.83, 4.16, 21.982], [4.743, 3.15, 18.722], [2.043, 5.783, 16.042], [6.037, 5.647, 20.129], [6.139, 0.614, 19.773], [9.612, 0.182, 20.166], [9.581, 1.391, 23.744], [0.83, 6.684, 21.787], [9.769, 9.294, 15.993], [2.98, 10.055, 13.57], [7.162, 2.874, 14.409], [7.739, 5.06, 15.172], [0.919, 0.065, 18.058], [3.591, 4.146, 12.081], [9.422, 6.735, 15.135], [2.709, 4.352, 18.228], [7.929, 2.978, 12.346], [9.86, 2.497, 13.478], [7.759, 9.3, 12.872], [5.312, 2.295, 15.637], [8.892, 1.595, 15.688], [3.668, 8.05, 12.124], [3.21, 3.42, 16.242], [4.215, 1.989, 13.827], [4.36, 6.936, 15.938], [8.299, 0.538, 17.957], [9.498, 5.563, 20.172], [8.001, 8.418, 14.893]]}, "structure_after_r2SCAN": {"cell_angstrom": [10.5, 10.5, 29.0], "elements": "O O O O Si O O Si O O O Si O O Si O O Si O O O O O O O O O O Si O Si O Si O O Si O Si O O O O Si O Si O O Si O O Si Si Si O O Si O O O O O Si Si O Si Si O Si Si Si O O O O O O O O O O Hf Hf Hf Hf Hf O Hf O O Hf Hf O O O O O O O O Hf O O O Hf Hf O Hf O O Hf Hf O Hf O O Hf O O O O O O Hf O O Hf Hf Hf O O Hf Hf Hf O Hf O O O O O O O O O O O Y O Sr O Y Y O O Y Sr O O O Y O O Y", "tags": "0100001010110000100011001011011001110111011010101010100011111110001101102121212122212111221212222211221212211112222121111221121121112222111112211111111111111111111", "positions_angstrom": [[1.927, 1.31, 7.593], [7.877, 5.306, 12.435], [3.949, 4.829, 5.822], [0.362, 1.265, 5.472], [1.901, 1.433, 5.96], [4.692, 8.739, 5.338], [3.923, 5.3, 14.062], [2.369, 4.428, 5.952], [9.248, 4.07, 16.215], [0.579, 6.617, 7.396], [1.725, 7.738, 13.771], [2.767, 4.657, 14.979], [9.398, 4.539, 7.173], [5.057, 4.369, 8.023], [8.849, 8.543, 6.018], [2.846, 0.21, 5.446], [1.222, 9.22, 11.787], [0.757, 1.27, 8.709], [10.086, 7.746, 5.296], [2.122, 8.178, 5.817], [9.453, 10.544, 11.239], [9.14, 3.258, 10.6], [7.41, 8.107, 5.385], [7.438, 3.297, 8.398], [5.328, 2.604, 10.006], [5.612, 6.641, 6.631], [4.802, 8.047, 9.558], [3.744, 5.873, 10.6], [5.364, 5.053, 6.592], [0.962, 4.024, 11.729], [3.322, 1.049, 12.918], [6.166, 9.104, 7.456], [8.04, 3.655, 6.921], [1.906, 1.824, 12.64], [0.172, 5.101, 9.498], [8.64, 8.07, 9.244], [9.86, 1.13, 7.905], [0.191, 9.635, 10.661], [4.097, 0.914, 11.476], [0.942, 2.59, 9.591], [2.357, 2.89, 5.398], [7.657, 9.179, 9.992], [7.209, 5.99, 11.11], [6.804, 4.389, 6.111], [0.864, 3.025, 13.029], [1.598, 4.3, 7.407], [6.506, 7.14, 15.104], [5.981, 8.136, 6.148], [6.855, 0.863, 11.285], [1.528, 5.65, 5.197], [5.381, 1.064, 10.527], [9.491, 1.085, 6.318], [6.082, 3.771, 9.14], [8.904, 10.156, 5.866], [3.611, 9.394, 7.644], [0.962, 7.053, 5.878], [1.56, 3.922, 14.178], [10.09, 8.331, 9.918], [8.079, 6.651, 9.864], [1.037, -0.013, 9.606], [6.496, 4.668, 10.422], [7.906, 10.009, 11.397], [4.497, 7.207, 10.916], [8.875, 8.168, 7.592], [4.966, 9.235, 8.535], [0.256, 5.11, 7.911], [6.002, 6.967, 11.558], [0.109, 3.738, 10.361], [3.306, 9.262, 6.044], [2.414, 8.749, 12.748], [5.252, 0.13, 9.272], [8.444, 2.309, 6.098], [2.77, 6.974, 23.458], [10.099, 2.863, 18.923], [2.766, 1.724, 23.461], [0.836, 8.143, 17.569], [6.268, 9.414, 23.516], [7.917, 8.73, 17.559], [4.515, 1.764, 21.506], [2.757, 8.677, 15.961], [9.769, 5.602, 21.986], [4.518, 3.017, 23.091], [1.019, 8.266, 23.088], [0.806, 7.646, 15.532], [8.017, 8.267, 23.088], [2.767, 8.329, 19.229], [0.974, 7.024, 19.348], [2.798, 5.902, 19.859], [8.017, 1.766, 21.506], [1.018, 3.016, 23.089], [1.071, 1.558, 19.406], [2.769, 9.414, 23.52], [6.526, 0.301, 15.95], [1.02, 4.488, 21.7], [1.014, 1.765, 21.504], [2.769, 4.165, 23.518], [9.767, 6.971, 23.458], [8.015, 7.016, 21.504], [7.986, 6.046, 17.809], [2.84, 9.597, 17.666], [6.266, 6.973, 23.458], [9.768, 4.162, 23.512], [0.832, 5.477, 18.049], [2.771, 0.352, 21.992], [9.817, 9.635, 17.835], [6.268, 1.724, 23.461], [6.268, 5.603, 21.987], [7.696, 3.587, 18.744], [9.749, 8.354, 19.458], [7.969, 7.371, 19.371], [4.308, 1.786, 19.353], [8.018, 9.739, 21.7], [6.268, 0.353, 21.991], [9.769, 9.411, 23.512], [6.269, 4.164, 23.515], [8.264, 1.823, 19.389], [4.516, 7.014, 21.501], [4.299, 0.682, 17.671], [6.298, 8.543, 19.598], [2.792, 0.45, 19.902], [4.804, 8.667, 17.572], [4.518, 4.487, 21.701], [4.518, 8.265, 23.088], [4.583, 6.124, 17.714], [6.204, 4.41, 16.144], [8.019, 3.017, 23.089], [6.316, 10.047, 17.79], [6.258, 4.843, 18.041], [4.518, 9.737, 21.702], [2.53, 2.868, 19.152], [9.506, 4.619, 18.066], [4.596, 7.387, 19.366], [9.77, 0.352, 21.989], [1.022, 9.739, 21.702], [2.769, 5.602, 21.988], [8.018, 4.489, 21.699], [4.93, 3.436, 18.493], [2.199, 5.938, 15.863], [6.22, 5.957, 19.843], [6.31, 0.888, 19.545], [9.807, 0.484, 19.894], [9.768, 1.72, 23.461], [1.017, 7.013, 21.504], [9.981, 9.484, 15.787], [2.999, 10.09, 13.498], [7.204, 2.928, 14.262], [7.839, 5.267, 14.899], [1.094, 0.34, 17.786], [3.635, 4.089, 11.895], [9.478, 6.951, 15.039], [2.881, 4.632, 17.971], [7.904, 2.995, 12.23], [9.873, 2.569, 13.343], [7.744, 9.372, 12.842], [5.413, 2.398, 15.515], [8.989, 1.768, 15.496], [3.703, 8.157, 11.982], [3.375, 3.598, 16.052], [4.251, 2.024, 13.767], [4.407, 7.112, 15.623], [8.413, 0.754, 17.744], [9.657, 5.854, 19.89], [7.997, 8.671, 14.945]]}, "run_times": ["melt and quench of 2 cells with the learned potential PET-MAD, 64 runs (163 atoms): 2,223 to 6,086 s each on 4 vCPUs (AMD EPYC, Intel Xeon).", "r²SCAN relaxation, 128 runs (163 atoms): 107 to 1,267 s each on 16 vCPUs (AMD EPYC, Intel Xeon).", "HSE06 single point, 4 runs (163 atoms): 440 to 743 s each on 16 vCPUs (AMD EPYC)."]}